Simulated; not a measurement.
{"formula": "La2CuGaSe5", "space_group": "Cmc2_1", "property": "point defect", "of": {"defect": "interstitial H"}, "method": {"name": "r²SCAN+rVV10 supercell at one k-point, searched from several starting structures in PBEsol, corrected for its size, and set against HSE06's band edges", "program": "VASP 6.6.1, with our DFT code for the band edges and the permittivity, and pydefect 0.10.1 for the correction", "known_error": "Hydrogen's levels were 0.07 eV from measured ones on average in eight semiconductors; formation energies were 0.5 eV off for Schottky and Frenkel pairs, nearly all in halides, and a like calculation of neutral oxygen vacancies was 0.8 eV off."}, "notes": ["Charges from +1 to −1 were calculated, in a supercell of 54 atoms whose images lie 10.9 Å apart. There, at one mean-value k-point, away from Γ, VASP relaxed twelve defect structures with PBEsol, and then, with r²SCAN+rVV10, the best at each charge that the defect held. A relaxation stops, often at its first step in the second functional, once it is predicted to gain under 4 meV more in the first or 8 meV in the second, and that gain is counted. One that runs out of steps may have up to 50 meV left. The size correction (after Kumagai and Oba) uses a static permittivity of 16.7 to 18.6 by axis.", "H₂ is taken as no richer than at 1000 K and 1 bar, and all else is at 0 K.", "Only its likeliest places were calculated, so a lower one may have been missed. Only the nearest neighbours are listed, so longer bonds may be left out.", "The remaining notes are on the crystal's structure and ground state.", "r²SCAN+rVV10 puts Cu's and Ag's filled d levels too high, so such a compound's gap is typically 0.6 to 1.1 eV too narrow, and can close."], "caution": "Some of these results are doubtful; see the notes after them.", "values": {"host_band_gap_eV": 1.4, "stable_charges": [1, -1], "transition_levels": [{"charges": "+1/-1", "above_valence_band_eV": 1.16, "below_conduction_band_eV": 0.25}], "formation_energy_with_fermi_level_at_valence_band_top_eV": {"+1": 0.66, "-1": 2.97}, "formation_energy_with_fermi_level_in_mid_gap_eV": 1.36, "growth_for_these_energies": {"favours_the_defect": "most", "chemical_potentials_from_elements_at_0_K_eV": {"H": -0.71}, "in_equilibrium_with": ["H₂ gas at 1000 K and 1 bar"]}}, "structure": {"cell": {"a": 4.085, "b": 17.989, "c": 11.919}, "sites": [["La", "4a", 0, 0.1174, 0], ["La", "4a", 0, 0.1323, 0.3838], ["Cu", "4a", 0, 0.2457, 0.6018], ["Ga", "4a", 0, 0.4259, 0.2312], ["Se", "4a", 0, 0.0434, 0.6251], ["Se", "4a", 0, 0.2933, 0.0264], ["Se", "4a", 0, 0.3136, 0.3373], ["Se", "4a", 0, 0.3614, 0.6894], ["Se", "4a", 0, 0.4992, 0.903]], "relaxed_in": "r²SCAN+rVV10", "starting_structure": "a calculated one from the Alexandria database"}, "ground_state": {"method": "r²SCAN+rVV10", "program": "our DFT code", "energy_above_hull_meV_per_atom": 43, "magnetic_order": "none"}, "notes_on_the_results": {"notes": ["Aligned by the mean electrostatic potential, HSE06's valence-band top lies 0.34 eV below r²SCAN+rVV10's, and its conduction-band bottom 0.20 eV above r²SCAN+rVV10's, whose gap is 0.87 eV with the supercell's settings. Unless it is said below, a deep level stays put while those edges move, so its depth changes by that edge's shift.", "The level (+1/−1) takes more than one electron at once (negative U), and there the charge 0 lies 0.23 eV higher by a hydrogen-like estimate.", "At a charge of +1, it has 1 Se at 1.54 Å. At a charge of −1, it has 1 Ga at 1.69 Å and 1 La at 2.10 Å.", "Much of the conduction-band bottom lies on La, whose 4f levels r²SCAN+rVV10 misplaces, so the defect's levels are less sure than usual."]}, "run_times": {"this_property": ["Our DFT code, r²SCAN single point, 2 runs (18 atoms): 20 s (24 k-points) and 55 s (120 k-points) on 4 vCPUs (AMD EPYC).", "Our DFT code, r²SCAN single point with band energies (18 atoms, 81 k-points, bands at 86 k-points): 35 s on 16 vCPUs (AMD EPYC).", "Our DFT code, r²SCAN single point with band energies, 2 runs (18 atoms, 81 k-points, bands at 4 k-points): 42 to 49 s each on 4 vCPUs (AMD EPYC).", "Our DFT code, HSE06 single point (18 atoms, 60 k-points): 5.3 min on 32 vCPUs (AMD EPYC).", "Our DFT code, r²SCAN DFPT Γ-point phonons, permittivity and Born charges with their ground state (18 atoms, 81 k-points, 192-point k-mesh for the density and further k-points of its own for the field's response): 5.6 min on 16 vCPUs (AMD EPYC).", "pydefect, finite-size charge corrections, 12 runs: 2 s each on 4 vCPUs (AMD EPYC), summing to 24 s.", "Its runs, timed or not, include those on the perfect crystal, and any on an element, but not those behind its hull of competing phases."]}}